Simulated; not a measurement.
{"formula": "BaCa2Te3", "space_group": "P-3m1", "property": "phonon spectrum", "method": {"name": "harmonic phonons by finite displacements in r²SCAN+rVV10", "program": "The DFT code for the forces and phonopy 4.13 for the interpolation, with our own scripts for the force constants and sums", "known_error": "In our tests of r²SCAN on insulators without moments, the highest optical frequency at Γ, without any longitudinal shift, was typically 1.3% from the measured one (91 crystals) and the entropy at 298 K 1.2% (62), with nine in ten within about 6 and 4%, but one soft polar mode was 30% too low."}, "notes": ["The force constants are from frozen waves at 4 distinct wavevectors, on a superlattice that is at least 9 Å across.", "The LO–TO splitting is from Born charges and ε∞ found by perturbation theory with r²SCAN.", "On a superlattice under 10 Å across the displacements may be off by 5% or more, since it has few of the long waves on which they rest.", "The sums over the modes are given whether or not the crystal survives to each temperature, and leave out anharmonicity and thermal expansion.", "An instability between the calculated wavevectors could be missed, as could a weak one to a uniform strain.", "The Debye temperature is that of a Debye spectrum with the same mean frequency, and can lie far from the usual one, which rests on the sound waves.", "The dispersion's lines are in the reciprocal axes of the conventional cell, and run from Γ up to the wave that doubles the primitive cell. A point with * is interpolated, which is least sure for the lowest branches, and can make a real mode imaginary. At ζ = 0 the longitudinal modes have their shift for that direction. On a superlattice under 10 Å across, a low mode with * can be off by half or more, as one was in our test of HfVGe.", "The values leave out spin–orbit coupling.", "The remaining notes are on the crystal's structure and ground state.", "The gap in r²SCAN+rVV10 is typically 20 to 30% too narrow, by our tests.", "With spin–orbit coupling a gap in r²SCAN+rVV10 is usually too narrow, so it needn't be nearer the real one than the gap without."], "values": {"has_imaginary_modes": false, "highest_frequency_cm-1": 214, "optical_frequencies_at_gamma_cm-1": [64, 64, 72, 72, 89, 97, 99, 99, 125, 146, 146, 152, 152, 182, 214], "frequencies_at_zone_boundary_cm-1": {"A": [34, 34, 40, 40, 48, 56, 87, 87, 93, 93, 112, 146, 146, 146, 152, 152, 210, 214], "M": [49, 50, 71, 73, 80, 85, 90, 94, 99, 101, 114, 123, 143, 144, 153, 156, 168, 199], "L": [51, 59, 67, 75, 75, 86, 87, 93, 99, 107, 111, 123, 144, 145, 153, 156, 166, 201]}, "dispersion_cm-1": {"(ζ, 0, 0)": {"ζ = 0": [0, 0, 0, 64, 65, 72, 72, 89, 97, 99, 102, 125, 146, 146, 152, 182, 203, 214], "ζ = 1/8*": [25, 26, 39, 60, 60, 72, 78, 94, 97, 100, 104, 123, 144, 151, 154, 177, 199, 208], "ζ = 1/4*": [44, 49, 58, 58, 66, 74, 86, 95, 98, 103, 112, 119, 142, 155, 156, 166, 183, 202], "ζ = 3/8*": [49, 53, 66, 68, 73, 84, 88, 97, 99, 104, 110, 123, 142, 148, 154, 162, 169, 199], "ζ = 1/2": [49, 50, 71, 73, 80, 85, 90, 94, 99, 101, 114, 123, 143, 144, 153, 156, 168, 199]}, "(ζ, ζ, 0)": {"ζ = 0": [0, 0, 0, 64, 65, 72, 72, 89, 97, 99, 102, 125, 146, 146, 152, 182, 203, 214], "ζ = 1/6*": [45, 55, 57, 66, 75, 79, 82, 91, 95, 106, 115, 116, 146, 149, 155, 173, 176, 197], "ζ = 1/4*": [56, 62, 65, 78, 80, 83, 88, 88, 102, 103, 111, 119, 142, 154, 156, 158, 173, 185], "ζ = 1/3*": [57, 68, 68, 77, 77, 78, 96, 98, 98, 105, 113, 113, 146, 146, 156, 169, 169, 175], "ζ = 1/2": [49, 50, 71, 73, 80, 85, 90, 94, 99, 101, 114, 123, 143, 144, 153, 156, 168, 199]}, "(0, 0, ζ)": {"ζ = 0": [0, 0, 0, 64, 64, 72, 72, 91, 97, 99, 99, 146, 146, 147, 152, 152, 211, 214], "ζ = 1/8*": [9, 9, 13, 60, 60, 76, 76, 85, 98, 98, 102, 146, 146, 147, 152, 152, 211, 214], "ζ = 1/4*": [19, 19, 26, 53, 53, 75, 81, 81, 97, 97, 107, 146, 146, 147, 152, 152, 210, 214], "ζ = 3/8*": [28, 28, 39, 46, 46, 64, 85, 85, 95, 95, 111, 146, 146, 146, 152, 152, 210, 214], "ζ = 1/2": [34, 34, 40, 40, 48, 56, 87, 87, 93, 93, 112, 146, 146, 146, 152, 152, 210, 214]}}, "density_of_states": {"bin_width_cm-1": 20, "percent_of_modes": [0, 2, 11, 16, 19, 14, 3, 18, 9, 5, 2]}, "mean_frequency_cm-1": 110, "mean_frequency_by_element_cm-1": {"Ba": 87, "Ca": 153, "Te": 89}, "debye_temperature_of_the_mean_frequency_K": 211, "widest_gap_cm-1": 0, "zero_point_energy_meV_per_atom": 20.5, "vibrational_free_energy_meV_per_atom": {"50 K": 19, "100 K": 13, "200 K": -15, "298 K": -55, "600 K": -220, "1000 K": -499}, "vibrational_entropy_J_per_K_mol_atoms": {"50 K": 7.0, "100 K": 18.4, "200 K": 33.7, "298 K": 43.3, "600 K": 60.5, "1000 K": 73.2}, "isochoric_heat_capacity_J_per_K_mol_atoms": {"50 K": 12.3, "100 K": 20.0, "200 K": 23.5, "298 K": 24.3, "600 K": 24.8, "1000 K": 24.9}, "isochoric_specific_heat_at_298_K_J_per_g_K": 0.243, "mean_on_site_force_constant_N_per_m": {"Ba": 69, "Ca": 58, "Te": 67}, "rms_displacement_along_one_axis_at_298_K_Å": {"Ba": 0.107, "Ca": 0.111, "Te": 0.104}, "rms_displacement_along_one_axis_at_0_K_Å": {"Ba": 0.04, "Ca": 0.055, "Te": 0.041}, "rms_displacement_by_axis_at_298_K_Å": {"Ba": {"c": 0.11, "perpendicular to c": 0.105}, "Ca": {"c": 0.111, "perpendicular to c": 0.112}, "Te": {"c": 0.103, "perpendicular to c": 0.104}}}, "structure": {"cell": {"a": 4.638, "c": 11.419}, "sites": [["Ba", "1a", 0, 0, 0], ["Ca", "2d", "1/3", "2/3", 0.3439], ["Te", "1b", 0, 0, 0.5], ["Te", "2d", "1/3", "2/3", 0.8104]], "relaxed_in": "r²SCAN+rVV10", "starting_structure": "a calculated one from the Alexandria database"}, "ground_state": {"method": "r²SCAN+rVV10", "program": "dft", "energy_above_hull_meV_per_atom": 25, "magnetic_order": "none"}, "notes_on_the_results": {"notes": ["The optical frequencies at Γ are without the shift of the longitudinal modes, which takes none above the highest.", "The zone's boundary is listed only where a wave doubles the cell. The softest mode there has 51% of its kinetic energy on Te and 44% on Ba, and moves the atoms mostly perpendicular to c. Ba moves furthest.", "The spectrum has no gap wider than 6 cm⁻¹."]}, "run_times": {"this_property": ["r²SCAN+rVV10 single point (6 atoms, 192 k-points): 22 s on 4 vCPUs (Intel Xeon).", "r²SCAN+rVV10 single point, 25 runs: from 6 s (6 atoms, 192 k-points) to 48 s (12 atoms, 96 k-points) on 16 vCPUs, summing to 8.9 min.", "r²SCAN DFPT permittivity and Born charges with their ground state (6 atoms, 72 k-points, further k-points of its own for the field's response): 84 s on 4 vCPUs (Intel Xeon).", "phonopy, phonon spectrum and thermal properties from given force constants (6 atoms): 5 s on 4 vCPUs (AMD EPYC).", "phonopy, phonon density of states from given force constants (6 atoms): 3 s on 4 vCPUs (AMD EPYC).", "phonopy, phonon dispersion from given force constants (6 atoms): 4 s on 4 vCPUs (AMD EPYC).", "Together these used 2.5 vCPU-hours."]}}